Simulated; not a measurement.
{"formula": "GaOF", "space_group": "Pmmn", "property": "Bader charges", "method": {"name": "r²SCAN+rVV10, with Bader's analysis of the density", "program": "our DFT code", "known_error": "In our tests on over 100 crystals, our DFT code's and VASP's mean charges of an element differed by 0.01 e in the median, and by about 0.3 e at most, in perchlorates, where our DFT code's match a calculation with all the electrons."}, "notes": ["A Bader charge is not an oxidation state: in a salt it's usually smaller, and in an alloy it also counts how the atoms share the space.", "Our own script averages the atoms' charges, and gives any maximum of the density on a bond between two like atoms of a non-metal or metalloid to those atoms.", "The remaining notes are on the crystal's structure and ground state.", "The gap in r²SCAN+rVV10 is typically 20 to 30% too narrow, by our tests."], "caution": "The crystal's structure or ground state is in some doubt; see the notes after the results.", "values": {"mean_charges_e": {"Ga": 2.08, "O": -1.33, "F": -0.75}, "mean_basin_volumes_Å3": {"Ga": 6.9, "O": 11.7, "F": 13.2}}, "structure": {"origin_choice": 2, "cell": {"a": 2.99, "b": 3.767, "c": 5.652}, "sites": [["Ga", "2a", 0.25, 0.25, 0.1579], ["O", "2b", 0.25, 0.75, 0.0873], ["F", "2b", 0.25, 0.75, 0.6277]], "relaxed_in": "r²SCAN+rVV10", "starting_structure": "a guess, made by putting other elements into a known structure and scaling its cell"}, "ground_state": {"method": "r²SCAN+rVV10", "program": "our DFT code", "energy_above_hull_meV_per_atom": 64, "magnetic_order": "none"}, "notes_on_the_results": {"notes": ["The remaining notes are on the crystal's structure and ground state.", "The crystal's relaxation moved far from the starting structure.", "Another structure of this formula, one from OQMD in space group P4_12_12, lies 48 meV per atom below the crystal."]}, "run_times": {"this_property": ["Our DFT code, r²SCAN+rVV10 single point with Bader charges (6 atoms, 600 k-points): 12 s on 4 vCPUs (AMD EPYC)."]}}